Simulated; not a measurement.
{"title": "HF breaking its H–F bond, on bare TaC(100)", "sort": "an etchant's dissociation", "process": "chemical etching, by neutral molecules or atoms in a vacuum, with no ions, light or solvent", "equation": "the surface + HF(g) → F (on 1 Ta) + H (on 1 C)", "notation": "A star marks an atom that is bound to the rest of the solid, a dot a dangling bond, and (g) one molecule or atom in the gas.", "surface": "bare TaC(100).", "molecules": ["HF, hydrogen fluoride"], "series": [{"series": "A molecule breaks one of its bonds on a bare surface (the surface: bare TaC(100))", "what_changes": "the etchant", "here": "HF"}, {"series": "A molecule breaks one of its bonds on a bare surface (the etchant: HF)", "what_changes": "the surface and its site", "here": "bare TaC(100)"}], "method": {"slab": "The slab was cut from the bulk crystal, with 4 atomic layers. The lowest 2 are held at the bulk's places. For this record DFT relaxed all but the 52 held atoms of the slab's 104 (Ta₅₂C₅₂), in a periodic cell of 11.35 by 11.35 Å at 90° (1.29 nm²) that is 22.5 Å high.", "dft": "Plane-wave PAW DFT, with a cutoff of 570 eV (around which the plane waves fade out), a 4×4 mesh of k-points shifted from Γ by 0.5 and 0.5 of a step, Gaussian smearing of 0.2 eV and a dipole correction. Each gas is one molecule in a box, at the same cutoff. Structures were converged on r²SCAN+rVV10's own forces, to 0.03 eV/Å unless a doubt says otherwise, by our optimiser, in which a learned potential only chooses the next point. Each energy is then a single point with a search for lower electronic states, magnetic ones included. The values in rev-vdW-DF2 and RPBE are such single points on r²SCAN+rVV10's structures, and not those methods' own minima or saddles. RPBE has no dispersion term, so can put a state that dispersion binds, as it does a large adsorbed molecule, far too high.", "search": "Paths were searched with the potential PET-MAD (PET-MAD-S 1.6, learned from r²SCAN without spin), with D3(BJ) added. From 2 choices of reacting atoms it relaxed 95 poses with the bonds half made, tried to climb from 4 of them to saddles, and drove the bonds from 10 other starts, and found 13 paths, repeats included. The choices were of these sorts: with F drawn to Ta and H to C; with F drawn to Ta and H to Ta. 4 of the lowest paths were then tried in DFT. The record gives one that runs downhill from the gas if there is one, and otherwise the lowest, preferring those without side reactions. Each saddle has a negative curvature in DFT, and was followed down on both sides. A lower path, or another reaction altogether, may exist. Any barrier between the gas and the path's start wasn't searched for in DFT. Beside those counts, a second search from 24 new starts, with another learned potential, offered DFT two further paths. The path that is given came from it. The lowest product was sought from poses of the whole gas, and then by 372 relaxations in another learned potential, with the fragments set down at random sites or as in like cases' products. DFT relaxed 3 of the forms that those searches gave. The times that are listed leave out those searches' runs on the potentials.", "zero_point_terms": "They are harmonic, from the vibrations of 12 atoms at and around the reacting bonds, with all the others held.", "warnings": "The optimiser's points go through the program's interface for dynamics, which can warn of a trajectory's energy whenever the search jumps to an unrelated structure. A real change of electronic state at a given structure shows against its single point, and is then listed as a doubt."}, "known_errors": ["This sort of step hasn't been checked against measurements. Where 17 saddles from the same search were set against experiments, mostly for small molecules on silicon and metals, r²SCAN+rVV10's energy from the gas was off by 0.38 eV on average (70% of their mean size), and too low in 16. In a related check of 14 measured bonds of H, O, Cl and I atoms to metals, r²SCAN+rVV10 overbound by a mean 12% (28% in the four with a halogen), where RPBE erred by 5%.", "In a random 44 steps with a whole barrier, a harder search from another seed moved that by a mean 0.04 eV (3%), and lowered no highest saddle by over 0.05 eV, but in two it found only a barrier 0.3 or 0.5 eV (5 or 48%) higher. Of eight with a partial or stray path, it lowered one by 1.05 eV (75% of those barriers' mean). Of 11 with no barrier, it gave a saddle in one. ", "Energies are electronic ones, extrapolated to no smearing, with no zero-point, thermal or entropy terms and no spin–orbit coupling. They hold for this slab and coverage, and the slab's size wasn't varied for this case."], "reacting_bonds": {"mechanism_searched": "One H–F bond parts. The halves were drawn towards open atoms of the surface, but are free to end anywhere, or to part further.", "site_and_mechanism": "with F drawn to Ta and H to C", "bonds_to_break": ["F105–H106"], "pairs_that_the_search_drew_together": ["Ta79–F105", "C92–H106"]}, "outcome": "One saddle was found on the path. The lowest product found is F (on 1 Ta) + H (on 1 Ta).", "values": [{"quantity": "barrier", "definition": "The energy of the saddle less that of the path's start.", "eV": {"r²SCAN+rVV10": 0.05, "rev-vdW-DF2": 0.06, "RPBE": 0.09}, "agreement": "The slab's 2 methods with dispersion span 0.01 eV.", "zero_point_term_to_add_eV": {"r²SCAN+rVV10": -0.1}}, {"quantity": "saddle's energy from the gas", "definition": "The energy of the saddle less that of the reactants apart. It's negative where the saddle lies below the gas's level.", "eV": {"r²SCAN+rVV10": -0.5, "rev-vdW-DF2": -0.37, "RPBE": -0.02}, "agreement": "The slab's 2 methods with dispersion agree on the sign, and span 0.13 eV, or 26% of r²SCAN+rVV10's value.", "zero_point_term_to_add_eV": {"r²SCAN+rVV10": -0.06}}, {"quantity": "reverse barrier", "definition": "The energy of the saddle less that of the path's end.", "eV": {"r²SCAN+rVV10": 0.92, "rev-vdW-DF2": 0.82, "RPBE": 0.83}, "agreement": "The slab's 2 methods with dispersion span 0.10 eV, or 11% of r²SCAN+rVV10's value.", "zero_point_term_to_add_eV": {"r²SCAN+rVV10": -0.07}}, {"quantity": "adsorption energy", "definition": "The energy of the path's start less that of the reactants apart. It's negative where the gas binds, before it reacts. Only places near the reacting sites were searched.", "eV": {"r²SCAN+rVV10": -0.55, "rev-vdW-DF2": -0.43, "RPBE": -0.12}, "agreement": "The slab's 2 methods with dispersion agree on the sign, and span 0.12 eV, or 22% of r²SCAN+rVV10's value. RPBE, without dispersion, has the same sign as r²SCAN+rVV10.", "zero_point_term_to_add_eV": {"r²SCAN+rVV10": 0.04}}, {"quantity": "reaction energy", "definition": "The energy of the path's end less that of the reactants apart. It's negative where the step releases energy. The product is the minimum in which this path ends, and may not be the lowest.", "eV": {"r²SCAN+rVV10": -1.42, "rev-vdW-DF2": -1.19, "RPBE": -0.85}, "agreement": "The slab's 2 methods with dispersion agree on the sign, and span 0.23 eV, or 16% of r²SCAN+rVV10's value. RPBE, without dispersion, has the same sign as r²SCAN+rVV10.", "zero_point_term_to_add_eV": {"r²SCAN+rVV10": 0.01}}, {"quantity": "reaction energy to the lowest product found", "definition": "The energy of the same bond's splitting, to the lowest product of a separate search over sites and conformers, which a learned potential proposed and DFT relaxed. No path to that product was calculated. This case's series take this value. In it F105 is bonded to Ta81; H106 is bonded to Ta83.", "eV": {"r²SCAN+rVV10": -1.92, "rev-vdW-DF2": -1.63, "RPBE": -1.36}, "agreement": "The slab's 2 methods with dispersion agree on the sign, and span 0.29 eV, or 15% of r²SCAN+rVV10's value. RPBE, without dispersion, has the same sign as r²SCAN+rVV10."}], "rate_constants": {"about": "log₁₀ of rates in s⁻¹ over one saddle at one site, by harmonic transition-state theory. Each takes its method's energies, and r²SCAN+rVV10's quantum vibrations of the atoms that the zero-point terms cover, with those under 50 cm⁻¹ raised to that. The spread is that of the methods with dispersion. It isn't the whole error, since tunnelling, other paths, anharmonic motion and the other atoms' entropy are left out. None is given where a barrier is too low for the theory, or from a molecule that the method binds by under 3kT. They haven't been checked against measurements, and aren't rates of growth or etching.", "tables": [{"of": "Backwards from the path's end over the saddle.", "rates": [{"celsius": 25, "log10_per_second": {"r²SCAN+rVV10": -2.0, "rev-vdW-DF2": -0.3, "RPBE": -0.5}, "spread_in_decades": 1.7}, {"celsius": 250, "log10_per_second": {"r²SCAN+rVV10": 4.1, "rev-vdW-DF2": 5.1, "RPBE": 5.0}, "spread_in_decades": 1.0}, {"celsius": 600, "log10_per_second": {"r²SCAN+rVV10": 7.4, "rev-vdW-DF2": 8.0, "RPBE": 7.9}, "spread_in_decades": 0.6}]}]}, "states": {"about": "All of these are r²SCAN+rVV10's, unless a key names another method. An atom's number is its place in the cell, and a bonded neighbour is any atom within about 1.3 times the sum of the covalent radii, which at a saddle can be a mere contact. Energies count from the surface before the step, with any arriving gas far away. An imaginary wavenumber is from DFT's curvature along a direction that the optimiser's model gave, so its size is a lower limit. Stiff vibrations are the harmonic ones above 1300 cm⁻¹, of the atoms around the reacting bonds alone. Where a molecule has no bound empty level, its LUMO is a state of its box. A d band's centre is taken from 10 eV below the Fermi level to 5 eV above. The dipole is the whole cell's, and is positive where its positive end is on top.", "in_order": [{"state": "the surface before the step", "is": "a minimum", "bonded_neighbours_Å": {"Ta79": "C66 2.07, C104 2.23, C101 2.23, C92 2.23, C102 2.23", "C92": "Ta80 2.23, Ta83 2.23, Ta84 2.23, Ta79 2.23, Ta58 2.33"}, "bader_charges_e": {"Ta79": 1.97, "C92": -1.88}, "work_function_eV": 3.61, "d_band_centres_from_the_fermi_level_eV": {"Ta79": 0.15}, "dipole_e_Å": -0.22}, {"state": "the arriving gas", "is": "a molecule of HF", "lengths_Å": {"F105–H106": 0.92}, "stiff_vibrations_per_cm": [4095], "bonded_neighbours_Å": {"F105": "H106 0.92", "H106": "F105 0.92"}, "bader_charges_e": {"F105": -0.72, "H106": 0.72}, "homo_lumo_gap_eV": {"r²SCAN+rVV10": 9.73}}, {"state": "the path's start", "is": "a minimum", "energy_eV": -0.55, "lengths_Å": {"F105–H106": 0.98, "Ta79–F105": 2.41, "C92–H106": 1.88}, "stiff_vibrations_per_cm": [2968], "bonded_neighbours_Å": {"Ta79": "C66 2.12, C101 2.20, C102 2.24, C104 2.24, C92 2.28, F105 2.41", "C92": "Ta84 2.24, Ta80 2.25, Ta83 2.25, Ta79 2.28, Ta58 2.34", "F105": "H106 0.98, Ta79 2.41", "H106": "F105 0.98"}, "bader_charges_e": {"Ta79": 2.06, "C92": -1.93, "F105": -0.77, "H106": 0.68, "sum over the atoms from the gas": -0.09}, "work_function_eV": 3.72, "dipole_e_Å": -0.3}, {"state": "the saddle", "is": "a saddle", "energy_eV": -0.5, "lengths_Å": {"F105–H106": 1.12, "Ta79–F105": 2.25, "C92–H106": 1.49}, "imaginary_wavenumber_per_cm": 725, "stiff_vibrations_per_cm": [1446], "bonded_neighbours_Å": {"Ta79": "C66 2.14, C101 2.16, C102 2.24, C104 2.24, C92 2.33, F105 2.25", "C92": "Ta84 2.25, Ta80 2.27, Ta83 2.27, Ta79 2.33, Ta58 2.35", "F105": "H106 1.12, Ta79 2.25", "H106": "F105 1.12"}, "bader_charges_e": {"Ta79": 2.12, "C92": -1.91, "F105": -0.75, "H106": 0.54, "sum over the atoms from the gas": -0.2}, "work_function_eV": 3.83, "dipole_e_Å": -0.38}, {"state": "the path's end", "is": "a minimum", "energy_eV": -1.42, "lengths_Å": {"F105–H106": 2.23, "Ta79–F105": 1.92, "C92–H106": 1.11}, "stiff_vibrations_per_cm": [2882], "bonded_neighbours_Å": {"Ta79": "F105 1.92, C101 2.13, C102 2.24, C104 2.24, C66 2.29, C92 2.37", "C92": "H106 1.11, Ta84 2.29, Ta83 2.32, Ta80 2.32, Ta79 2.37, Ta58 2.41", "F105": "Ta79 1.92", "H106": "C92 1.11"}, "bader_charges_e": {"Ta79": 2.33, "C92": -1.62, "F105": -0.72, "H106": 0.07, "sum over the atoms from the gas": -0.65}, "work_function_eV": 3.88, "dipole_e_Å": -0.42}]}, "structures": {"about": "Positions in Å of the reacting groups and the atoms that hold them, with the vacuum along +z. The minima and saddles are r²SCAN+rVV10's. The slab is periodic in its plane, so two bonded atoms may be printed a cell apart.", "the path's start": "Ta58 11.77 9.17 10.42; C66 9.61 8.74 10.45; Ta79 9.57 8.73 12.57; Ta80 11.36 11.37 12.54; Ta83 12.23 6.97 12.54; Ta84 13.99 9.61 12.55; C92 11.80 9.17 12.76; C101 7.42 8.30 12.73; C102 9.17 10.93 12.70; C104 10.04 6.54 12.70; F105 10.16 8.85 14.91; H106 11.01 9.02 14.46", "the saddle": "Ta58 11.77 9.17 10.42; C66 9.61 8.73 10.46; Ta79 9.54 8.72 12.60; Ta80 11.36 11.38 12.54; Ta83 12.24 6.96 12.54; Ta84 14.01 9.61 12.54; C92 11.82 9.18 12.77; C101 7.42 8.30 12.74; C102 9.17 10.93 12.69; C104 10.05 6.54 12.69; F105 10.24 8.86 14.74; H106 11.14 9.04 14.09", "the path's end": "Ta58 11.75 9.16 10.41; C66 9.61 8.74 10.50; Ta79 9.50 8.72 12.79; Ta80 11.35 11.43 12.53; Ta83 12.25 6.92 12.53; Ta84 14.05 9.62 12.52; C92 11.83 9.18 12.82; C101 7.41 8.29 12.71; C102 9.17 10.93 12.68; C104 10.04 6.54 12.68; F105 9.65 8.75 14.71; H106 11.70 9.17 13.92"}, "run_times": ["search for the step's paths with the learned potential PET-MAD and D3(BJ) (106 atoms): 389 s on 16 vCPUs (AMD EPYC).", "starts for a second search with the learned potential PET-MAD and D3(BJ) (106 atoms): 183 s on 8 vCPUs (AMD EPYC).", "searches for saddles and their ends with a learned potential, and not DFT (106 atoms): 16 s on one shared H100.", "single points on a second search's paths with the learned potential PET-MAD and D3(BJ) (106 atoms): 60 s on 4 vCPUs (AMD EPYC).", "r²SCAN+rVV10 relaxation, with the learned potential PET-MAD choosing the steps, 5 runs (104 to 106 atoms): 699 to 1,004 s each on 16 vCPUs (AMD EPYC, AMD EPYC 9755, Intel Xeon 6975P-C).", "a run of the DFT code that needed more memory, 14 runs (104 to 106 atoms): 274 to 1,413 s each on 16 vCPUs (AMD EPYC, AMD EPYC 9755, Intel Xeon, Intel Xeon 6975P-C, Intel Xeon Platinum 8488C).", "r²SCAN+rVV10 single point, with a search for lower electronic states, 8 runs (104 to 106 atoms): 907 to 2,223 s each on 32 vCPUs (AMD EPYC, AMD EPYC 9755, Intel Xeon).", "r²SCAN+rVV10 relaxation of a molecule in the DFT code, with the learned potential PET-MAD choosing the steps (2 atoms): 11 s on 8 vCPUs (AMD EPYC).", "r²SCAN+rVV10 single point of a molecule in the DFT code, with a search for lower electronic states (2 atoms): 17 s on 8 vCPUs (AMD EPYC).", "r²SCAN+rVV10 search for saddles and their ends in the DFT code, with the learned potential PET-MAD choosing the steps (106 atoms): 15,657 s on 16 vCPUs (Intel Xeon).", "rev-vdW-DF2 single point, with a search for lower electronic states, 2 runs (104 to 106 atoms): 533 to 1,013 s each on 32 vCPUs (AMD EPYC 9755, Intel Xeon).", "RPBE single point, with a search for lower electronic states, 2 runs (104 to 106 atoms): 843 to 867 s each on 32 vCPUs (AMD EPYC 9755, Intel Xeon 6975P-C).", "rev-vdW-DF2 single point of a molecule in the DFT code, with a search for lower electronic states (2 atoms): 9 s on 8 vCPUs (AMD EPYC).", "RPBE single point of a molecule in the DFT code, with a search for lower electronic states (2 atoms): 6 s on 8 vCPUs (AMD EPYC).", "rev-vdW-DF2 single points on 3 structures in the DFT code, with a search for lower electronic states (106 atoms): 1,866 s on 32 vCPUs (Intel Xeon).", "RPBE single points on 3 structures in the DFT code, with a search for lower electronic states (106 atoms): 2,038 s on 32 vCPUs (Intel Xeon).", "r²SCAN+rVV10 force constants by finite differences in the DFT code, 4 runs (104 to 106 atoms): 6,713 to 9,156 s each on 16 vCPUs (AMD EPYC).", "r²SCAN+rVV10 force constants by finite differences in the DFT code (2 atoms): 25 s on 8 vCPUs (AMD EPYC)."]}